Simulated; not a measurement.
{"what": "the Si 2p and O 1s XPS lines at a defect", "defect": "a dangling bond on Si, backed by two Si and one Ge", "place": "0.9 Å into the Si₀.₇₅Ge₀.₂₅ from interface 2, strained Si₀.₇₅Ge₀.₂₅(110) under SiO₂", "stack": "SiO₂ on strained Si₀.₇₅Ge₀.₂₅(110)", "series": ["XPS lines: the dangling bonds of one stack, in a stack of SiO₂ on strained Si₀.₇₅Ge₀.₂₅(110)", "XPS lines: the dangling bond left at site 125 in a stack of SiO₂ on Si(110), and in stacks of the same bonding, by the channel's share of Ge"], "model": "The clean cell has 231 atoms and is 10.9 × 11.5 Å in the plane. It repeats 19 Å of Si₀.₇₅Ge₀.₂₅ and 12 Å of amorphous SiO₂, with no vacuum. In the plane the Si₀.₇₅Ge₀.₂₅ has r²SCAN's lattice constant of Si (a = 5.444 Å). The alloy has its share of Ge in each plane, at random, but its atoms that bond to the film's anions are all Si, and so are those that bear H. Its band edges are those of a 16-atom cell, which in r²SCAN lay within 0.06 eV (about 10% of the gap) of the mean of six random 64-atom ones. The film is one small, fully bonded network of about 2.3 g/cm³, which stands in for the glass. The channel's atoms with one, two and three bonds to O number 10, 1 and 0 at interface 1, and 10, 0 and 0 at interface 2. The cell has the bonds of a model of SiO₂ on Si(110). That is one of 48 networks that were annealed by switching bonds under a model of springs, with six H atoms on chosen sorts of site. The learned potential PET-MAD relaxed the lowest, and r²SCAN chose among eight for a low energy, a clean gap, a small field in the channel and a usual density. The cell was aged until 47 anneals and pushes with PET-MAD proposed nothing that r²SCAN put 0.01 eV lower. r²SCAN then relaxed its atoms and its period. A real interface has many local structures, and this is only one.", "method": "XPS binding energies by ΔSCF in VASP 6.6.1, with plane waves to 420 eV and PAW potentials, in the screened hybrid HSE06, the meta-GGA r²SCAN and the GGA PBEsol, each self-consistent. A binding energy is the total energy with one core electron taken from one atom, less the ground state's, with the atoms held. The valence electrons relax about the hole. The hole is spherical and has no spin, and the other core electrons are frozen, so there are no multiplets, spin–orbit splittings, satellites or widths. The structures were relaxed beforehand in our DFT code's HSE06. The runs have the one k-point (¼, ¼, ¼). The electron leaves the cell, and the hole's periodic images are removed by this study's own solution of Komsa and Pasquarello's model, with the layers' calculated optical permittivities. That leaves a lone hole at its nearest interface, with the thick layer on each side going on for ever, and with any layer of under 8.5 Å between them as it is. No layer has free carriers. The defect has the lowest form that a search found near its site, from starts that were built by rule or proposed by learned potentials. It's named as it was built, and its bonds show what it became. Only a few of the added and near atoms have a hole. Most near ones were picked for a bond to an added atom or for the largest change of their potential in our DFT code, so they aren't typical. Each charge has the spin that a search for lower electronic states found in our DFT code, and keeps it with the hole. Of the charges that stayed at the defect, those given are up to three that HSE06 has lowest as the Fermi level crosses the gap of Si₀.₇₅Ge₀.₂₅, with the one at its top, and the neutral one of a bare O vacancy. None under −4 was tried, and those over +4 only for some impurities and added protons. The defect's own images are removed by that model too, with static permittivities, and its cell is lined up with the clean stack at the far atoms. The PAW files are Ge_d_GW, H, O and Si_GW. VASP's warning from BRMIX comes once, as a charged cell's run starts from neutral atoms' densities, and is harmless there. Where mixing didn't settle, a run went on by direct minimisation, and any error from FEXCP is that first try's.", "known_errors": "Against measurements, this study's HSE06 values (r²SCAN's at metals) were off on average by 0.32 eV (28.4%) in 55 shifts of atoms at interfaces or defects (with the right sign in 50 of the 51 of 0.3 eV or more), 0.33 eV (12.1%) in 16 shifts between layers (with the right sign in 16 of the 16 of 0.3 eV or more) and 0.42 eV (42% of a typical shift of 1 eV) in 38 lines counted from another element's or from a metal's Fermi level. Our marks are 25% with nine right signs in ten for each of the first two groups, and 0.5 eV for the third. By those, the first misses. Without GeO₂'s values, whose miss led us to change Ge's PAW file, the first group was 0.29 eV (26.6%) off, and the first misses. 49 more measured values have no calculated one. A measured peak's assignment to a bonding is itself often inferred, and some were measured on another shell, as Ga's and Ge's 3d. Of the shifts in the first two groups, Si's 36 were 0.20 eV (10.8%) off; O's 12 were 0.50 eV (32.1%) off. As a test of the frozen core, HSE06's shifts between gas molecules were set against all-electron ΔSCF in PySCF: Si 2p was, on average over 5 shifts, 0.26 eV (12%) too large; O 1s was, on average over 15 shifts, 0.02 eV (1%) off. In r²SCAN, a cell of twice the area moved six shifts in three clean stacks by up to 0.04 eV (4% of a shift of 1 eV), and a 4 × 4 mesh of k-points by up to 0.01. A shift between two layers includes this model's interface dipole. Its error can only be judged from the band offsets, which have the functional's own error too. Over this study's defects the size checks average 0.02, 0.03 and 0.07 eV at charges 0, ±1 and ±2 (about 9, 3 and 6% of the initial-state changes), though far-reaching forms have none. At ±3 and ±4, where few have one, the correction for the defect's images averages 0.4 eV (25%). No higher charge has one, so those are the least sure. ", "notes": ["An unpaired electron splits the lines of the atoms that it lies on, and the values are of the mean.", "No value is given where it wasn't run, as r²SCAN's hole had drawn electrons into an empty level. That is so in HSE06 for Si2 in charge 0.", "No value is given where the hole pulls an empty level under the filled ones, and draws electrons into it, which sudden photoemission need not do. That is so in r²SCAN and PBEsol for Si2 in charge 0."], "conventions": "A shift is positive where the binding energy is higher, and counts from a layer's mean line in the clean stack: Si 2p from that of the Si₀.₇₅Ge₀.₂₅ and O 1s from that of the amorphous SiO₂. A mean line is that of the layer's regular inner atoms, with their mean initial state and the mean screening of up to three of them. A shift's initial-state part is that of the core's Kohn–Sham level in the ground state, and its final-state part is the rest, which comes from how the hole is screened. Each binding energy is calculated as a difference from the same line in a gas, and put on an absolute scale by the measured Si 2p at 107.3 eV in SiH₄ (as given in Ozaki, arXiv:1607.05544, 2016) and O 1s at 539.9 eV in H₂O (as given in Huang, J. Chem. Theory Comput., 20, 7990, 2024). A shift uses no measured value. The valence edge of Si₀.₇₅Ge₀.₂₅ is its bulk's, at the layer's middle in the clean stack, in each functional's own bands, and a crystal's includes spin–orbit coupling. Its distance from this cell's last filled level is our DFT code's, with r²SCAN's for PBEsol. A measurement from the Fermi level is higher by that level's height over the edge. An IAO charge is an atom's charge in our DFT code's intrinsic atomic orbitals, in HSE06, without the hole. Atoms keep their numbers in the clean stack. A depth counts from the plane that divides two layers, which an interface's own atoms can lie on either side of. Both interfaces are strained Si₀.₇₅Ge₀.₂₅(110) under SiO₂. Added atoms follow the last. A change is an atom's binding energy with the defect, less its own in the clean stack. Places in Å count from the defect's centre, with z across the layers. A size check is what a cell of twice the area, relaxed again, would add to a line's initial-state part, going by the potential at that atom in our DFT code's HSE06. The values don't include it.", "mean_lines_of_the_clean_stack": [{"line": "Si 2p", "layer": "Si₀.₇₅Ge₀.₂₅", "inner_atoms": 54, "of_which_a_hole_counts_in_the_mean": 1, "shift_eV": "the zero", "Si 2p binding energy from the valence edge of Si₀.₇₅Ge₀.₂₅, eV": {"HSE06": 99.41, "r²SCAN": 99.53, "PBEsol": 99.83}, "standard_deviation_of_their_initial_state_shifts_in_PBEsol_eV": 0.06, "slope_of_the_layer's_initial_state_shifts_along_z_in_PBEsol_eV_per_nm": 0.01, "part of the line that is screening by the other layers, in the continuum model, eV": 0.02}, {"line": "Si 2p", "layer": "amorphous SiO₂", "inner_atoms": 17, "of_which_a_hole_counts_in_the_mean": 3, "shift_eV": {"HSE06": 3.91, "r²SCAN": 4.02, "PBEsol": 3.64}, "Si 2p binding energy from the valence edge of Si₀.₇₅Ge₀.₂₅, eV": {"HSE06": 103.31, "r²SCAN": 103.55, "PBEsol": 103.47}, "standard_deviation_of_their_initial_state_shifts_in_PBEsol_eV": 0.13, "slope_of_the_layer's_initial_state_shifts_along_z_in_PBEsol_eV_per_nm": 0.03, "part of the line that is screening by the other layers, in the continuum model, eV": -0.26}, {"line": "O 1s", "layer": "amorphous SiO₂", "inner_atoms": 34, "of_which_a_hole_counts_in_the_mean": 3, "shift_eV": "the zero", "O 1s binding energy from the valence edge of Si₀.₇₅Ge₀.₂₅, eV": {"HSE06": 532.33, "r²SCAN": 532.63, "PBEsol": 532.78}, "standard_deviation_of_their_initial_state_shifts_in_PBEsol_eV": 0.12, "slope_of_the_layer's_initial_state_shifts_along_z_in_PBEsol_eV_per_nm": 0.03, "part of the line that is screening by the other layers, in the continuum model, eV": -0.22}], "the_same_atoms_in_the_clean_stack": [{"atom": "Si2", "place": "0.9 Å into the Si₀.₇₅Ge₀.₂₅ from interface 2", "bonds_angstrom": {"H125": 1.482, "Si10": 2.336, "Si5": 2.343, "Ge24": 2.352}, "iao_charge": 0.0, "Si 2p shift, eV": {"HSE06": -0.24, "r²SCAN": -0.22, "PBEsol": -0.25}, "parts_of_PBEsol's_shift_eV": {"initial_state": -0.56, "final_state": 0.31}}, {"atom": "O231", "place": "0.9 Å into the amorphous SiO₂ from interface 2", "bonds_angstrom": {"Si145": 1.63, "Si5": 1.668}, "bond_angles_degrees": [127], "iao_charge": -0.9, "O 1s shift, eV": {"HSE06": -1.03, "r²SCAN": -1.04, "PBEsol": -1.05}, "parts_of_PBEsol's_shift_eV": {"initial_state": 0.03, "final_state": -1.08}}], "with_the_defect": [{"charge": "0", "net_spin_moment_mu_B": 1, "hirshfeld_spins_in_dft's_HSE06": {"Si2": 0.54}, "Fermi levels at which our DFT code's HSE06 has it lowest of the charges that stayed at the defect, in eV over the valence edge of Si₀.₇₅Ge₀.₂₅ where that layer comes nearest, in a gap of 0.9 eV": [0.0, 0.89], "place": "0.9 Å into the Si₀.₇₅Ge₀.₂₅ from interface 2", "atoms_with_a_hole": [{"atom": "Si2", "which": "0.0 Å from the defect's centre", "place": "0.9 Å into the Si₀.₇₅Ge₀.₂₅ from interface 2", "bonds_angstrom": {"Si10": 2.324, "Si5": 2.325, "Ge24": 2.339}, "bond_angles_degrees": [113, 113, 115], "iao_charge": -0.1, "size_check_eV": 0.0}, {"atom": "O231", "which": "3.2 Å from the defect's centre", "place": "0.9 Å into the amorphous SiO₂ from interface 2", "bonds_angstrom": {"Si145": 1.63, "Si5": 1.666}, "bond_angles_degrees": [127], "iao_charge": -0.9, "O 1s shift, eV": {"HSE06": -1.03, "r²SCAN": -1.06, "PBEsol": -1.08}, "parts_of_PBEsol's_shift_eV": {"initial_state": 0.02, "final_state": -1.1}, "change_eV": {"HSE06": -0.01, "r²SCAN": -0.01, "PBEsol": -0.03}, "parts_of_PBEsol's_change_eV": {"initial_state": -0.01, "final_state": -0.02}, "size_check_eV": 0.0}], "near_atoms_angstrom": {"Si2": [0.0, 0.0, 0.0], "Si10": [1.22, 1.96, -0.27], "Si5": [1.21, -1.97, -0.25], "Ge24": [-1.34, 0.0, 1.92], "O198": [1.7, 2.02, -1.86], "O231": [1.71, -2.06, -1.83], "O185": [0.77, -0.02, -3.21], "O173": [-2.59, -1.86, -1.23], "Si153": [0.81, 1.58, -3.16], "Si145": [0.86, -1.61, -3.15], "Si21": [2.75, 1.9, 1.57], "Si16": [2.77, -1.93, 1.57], "O174": [-2.82, 1.99, -1.49], "Si34": [0.12, 0.0, 3.77], "O218": [-0.66, -2.13, -3.06], "Si18": [-2.72, 1.93, 1.82], "O217": [-0.69, 2.17, -3.07]}, "PBEsol's initial-state changes of the near atoms' lines, with no hole, eV": {"Si2 2p": 0.23, "Si10 2p": 0.04, "Si5 2p": 0.01, "Ge24 2p": 0.02, "O198 1s": -0.01, "O231 1s": -0.01, "O185 1s": 0.01, "O173 1s": 0.02, "Si153 2p": -0.01, "Si145 2p": -0.01, "Si21 2p": 0.02, "Si16 2p": 0.0, "O174 1s": 0.0, "Si34 2p": 0.02, "O218 1s": -0.02, "Si18 2p": 0.0, "O217 1s": -0.01}}, {"charge": "−1", "net_spin_moment_mu_B": 0, "Fermi levels at which our DFT code's HSE06 has it lowest of the charges that stayed at the defect, in eV over the valence edge of Si₀.₇₅Ge₀.₂₅ where that layer comes nearest, in a gap of 0.9 eV": [0.9, 0.9], "place": "0.6 Å into the Si₀.₇₅Ge₀.₂₅ from interface 2", "atoms_with_a_hole": [{"atom": "Si2", "which": "0.0 Å from the defect's centre", "place": "0.6 Å into the Si₀.₇₅Ge₀.₂₅ from interface 2", "bonds_angstrom": {"Si10": 2.33, "Si5": 2.336, "Ge24": 2.35}, "bond_angles_degrees": [103, 105, 105], "iao_charge": -0.35, "Si 2p shift, eV": {"HSE06": -1.78, "r²SCAN": -1.74, "PBEsol": -1.53}, "parts_of_PBEsol's_shift_eV": {"initial_state": -1.53, "final_state": 0.0}, "change_eV": {"HSE06": -1.54, "r²SCAN": -1.52, "PBEsol": -1.28}, "parts_of_PBEsol's_change_eV": {"initial_state": -0.98, "final_state": -0.3}, "size_check_eV": -0.01}, {"atom": "O231", "which": "3.2 Å from the defect's centre", "place": "0.9 Å into the amorphous SiO₂ from interface 2", "bonds_angstrom": {"Si145": 1.624, "Si5": 1.687}, "bond_angles_degrees": [126], "iao_charge": -0.9, "O 1s shift, eV": {"HSE06": -1.63, "r²SCAN": -1.61, "PBEsol": -1.54}, "parts_of_PBEsol's_shift_eV": {"initial_state": -0.44, "final_state": -1.1}, "change_eV": {"HSE06": -0.6, "r²SCAN": -0.57, "PBEsol": -0.5}, "parts_of_PBEsol's_change_eV": {"initial_state": -0.47, "final_state": -0.03}, "size_check_eV": -0.02}], "near_atoms_angstrom": {"Si2": [0.0, 0.0, 0.0], "Si10": [1.44, 1.83, 0.03], "Si5": [1.41, -1.86, 0.04], "Ge24": [-0.98, -0.02, 2.13], "O198": [1.96, 1.95, -1.57], "O231": [1.95, -2.01, -1.55], "O185": [1.02, -0.03, -3.05], "O173": [-2.38, -1.95, -0.98], "Si153": [1.07, 1.56, -2.88], "Si145": [1.11, -1.62, -2.88], "O174": [-2.59, 2.03, -1.26], "O218": [-0.41, -2.16, -2.83], "O217": [-0.42, 2.18, -2.83], "Si18": [-2.4, 1.88, 2.1], "Si14": [-2.38, -1.94, 2.18], "Si135": [-1.53, -2.91, -1.96], "Si12": [0.28, 3.85, 0.24]}, "PBEsol's initial-state changes of the near atoms' lines, with no hole, eV": {"Si2 2p": -0.98, "Si10 2p": -0.52, "Si5 2p": -0.52, "Ge24 2p": -0.49, "O198 1s": -0.47, "O231 1s": -0.47, "O185 1s": -0.44, "O173 1s": -0.36, "Si153 2p": -0.41, "Si145 2p": -0.43, "O174 1s": -0.34, "O218 1s": -0.4, "O217 1s": -0.4, "Si18 2p": -0.33, "Si14 2p": -0.32, "Si135 2p": -0.32, "Si12 2p": -0.35}}], "agreement_of_the_functionals_on_the_changes": {"margin": 0.1, "all methods": {"on_each_atom's_sign": {"agree": 2, "disagree": 0, "too_close_to_tell": 1}, "on_each_pair's_order": {"agree": 3, "disagree": 0}}, "r²SCAN against HSE06": {"on_each_atom's_sign": {"agree": 2, "disagree": 0, "too_close_to_tell": 1}, "on_each_pair's_order": {"agree": 3, "disagree": 0}, "mean_difference": 0.0167, "mean_absolute_difference_as_percent_of_the_mean_size": 2.3, "mean_absolute_difference_in_changes_between_atoms_as_percent_of_their_mean_size": 2.0}, "PBEsol against HSE06": {"on_each_atom's_sign": {"agree": 2, "disagree": 0, "too_close_to_tell": 1}, "on_each_pair's_order": {"agree": 3, "disagree": 0}, "mean_difference": 0.113, "mean_absolute_difference_as_percent_of_the_mean_size": 17.7, "mean_absolute_difference_in_changes_between_atoms_as_percent_of_their_mean_size": 18.3}}, "median minutes for one hole on 32 CPUs, with each functional starting from the last one's orbitals": {"PBEsol": 3.9, "r²SCAN": 4.9, "HSE06": 21.8}, "run_times": ["single points of the ground state in VASP, in PBEsol, then r²SCAN, then HSE06, 3 runs (230 to 231 atoms): 2,214 to 5,051 s each on 32 vCPUs (AMD EPYC).", "single points with a core hole in VASP, in PBEsol, then r²SCAN, then HSE06, 12 runs (230 to 231 atoms): 1,481 to 3,981 s each on 32 vCPUs (AMD EPYC, Intel Xeon).", "single points with a core hole in VASP, in PBEsol, then r²SCAN (230 atoms): 876 s on 32 vCPUs (AMD EPYC)."]}